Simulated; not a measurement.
{"formula": "Sr2Pt8P", "space_group": "Amm2", "property": "Bader charges", "method": {"name": "r²SCAN, with Bader's analysis of the density", "program": "our DFT code", "known_error": "In our tests on over 100 crystals, our DFT code's and VASP's mean charges of an element differed by 0.01 e in the median, and by about 0.3 e at most, in perchlorates, where our DFT code's match a calculation with all the electrons."}, "notes": ["Sites are numbered by element in the order of the structure's list, and are given only where an element's atoms differ by 0.05 e or more.", "A Bader charge is not an oxidation state: in a salt it's usually smaller, and in an alloy it also counts how the atoms share the space.", "Our own script averages the atoms' charges, and gives any maximum of the density on a bond between two like atoms of a non-metal or metalloid to those atoms.", "Electrons between the atoms, as in an electride, count as an atom's unless the density has a maximum there.", "The values leave out spin–orbit coupling."], "values": {"mean_charges_e": {"Sr": 1.46, "Pt": -0.4, "P": 0.27}, "charges_of_unlike_sites_e": {"Pt1": -0.34, "Pt2": -0.7, "Pt3": -0.37, "Pt4": -0.37, "Pt5": -0.34}, "mean_basin_volumes_Å3": {"Sr": 16.6, "Pt": 19.8, "P": 13.1}}, "structure": {"cell": {"a": 4.245, "b": 17.716, "c": 5.446}, "sites": [["Sr", "4d", 0, 0.1213, 0], ["Pt", "2a", 0, 0, 0.488], ["Pt", "2b", 0.5, 0, 0.868], ["Pt", "4d", 0, 0.2007, 0.4999], ["Pt", "4e", 0.5, 0.1094, 0.4955], ["Pt", "4e", 0.5, 0.2487, 0.7529], ["P", "2b", 0.5, 0, 0.2755]], "relaxed_in": "r²SCAN", "starting_structure": "a calculated one, made by putting other elements into a structure from the Materials Project or the Crystallography Open Database and relaxing it with the learned potential PET-OMat"}, "ground_state": {"method": "r²SCAN", "program": "our DFT code", "energy_above_hull_meV_per_atom": 0, "magnetic_order": "none"}, "run_times": {"this_property": ["Our DFT code, r²SCAN single point with Bader charges (11 atoms, 432 k-points): 78 s on 4 vCPUs (AMD EPYC)."]}}